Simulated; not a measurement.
{"formula": "Pb2IrO6", "space_group": "Pnnm", "property": "band gap", "method": {"name": "HSE06, without phonons or spin–orbit coupling", "program": "dft", "known_error": "In our one test on a magnet of a 4d or 5d metal HSE06's gap was about 2 eV wider than the measured one, and in 44 magnetic insulators of 3d metals it missed by 0.7 eV on average."}, "notes": ["Whether the gap is direct is judged in the zone of the magnetic cell, which is twice as large as the crystal's primitive cell and folds its bands.", "Spin–orbit coupling, which is left out, may narrow or close this gap.", "In our tests on 186 insulators with lead, it took 0.3 eV off the gap in the median, and up to 1.4.", "HSE06 with spin–orbit coupling isn't set up here for magnets.", "An atomic sphere holds only a third to three quarters of a 4d or 5d ion's spin.", "The remaining notes are on the crystal's structure and ground state.", "Without a U, r²SCAN can turn an insulating oxide or halide with moments into a metal.", "The magnetic orders were compared without spin–orbit coupling, which is strong on Ir, and can change which is lowest.", "r²SCAN can give a metal moments that are too large, or that the real one lacks, and can choose the wrong order."], "caution": "Some of these results are doubtful; see the notes after them.", "values": {"band_gap_eV": 0.28, "gap_type": "indirect", "least_direct_gap_eV": 0.33, "band_gap_with_spin_orbit_eV": null, "sizes_of_the_largest_moments_within_atomic_spheres_μB": {"Ir": 0.54}}, "structure": {"cell": {"a": 5.051, "b": 5.683, "c": 8.927}, "sites": [["Pb", "4e", 0, 0, 0.1906], ["Ir", "2c", 0, 0.5, 0], ["O", "4g", 0.197, 0.1999, 0], ["O", "8h", 0.2093, 0.6532, 0.1548]], "relaxed_in": "r²SCAN", "starting_structure": "a calculated one from the Alexandria database"}, "ground_state": {"method": "r²SCAN", "program": "dft", "energy_above_hull_meV_per_atom": 31, "band_gap_eV": 0.0, "band_gap_with_spin_orbit_eV": 0.0, "magnetic_order": "antiferromagnetic", "kind_of_order_is_decided_in_this_method": false}, "notes_on_the_results": {"notes": ["HSE06 can hold up moments and open a false gap in a compound of a 4d or 5d metal that is really a metal, as many ruthenates and molybdates are.", "The remaining notes are on the crystal's structure and ground state.", "The magnetic order is undecided, since the lowest states are too close to rank with confidence."]}, "run_times": {"this_property": ["HSE06 single point with band energies, 3 runs (36 atoms, 32 k-points, spin-polarised): from 71 s (bands at 3 k-points) to 1.9 min (bands at 5 k-points) on 32 vCPUs (AMD EPYC), summing to 4.8 min.", "PBEsol+U single point, 4 runs (36 atoms, 8 k-points, spin-polarised): 18 to 34 s each on 4 vCPUs (Intel Xeon), summing to 1.7 min.", "PBEsol+U search for the lowest filling of the orbitals (36 atoms, 8 k-points, spin-polarised, light settings): 10 min on 4 vCPUs (Intel Xeon 6975P-C).", "PBEsol+U single point (36 atoms, 8 k-points, spin-polarised): 26 s on 4 vCPUs (AMD EPYC 9R45).", "Together these used 3.4 vCPU-hours."]}}